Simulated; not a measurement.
{"formula": "Rh5BeGa4", "space_group": "P4/mmm", "property": "orbital make-up of the electronic states", "method": {"name": "r²SCAN, with Löwdin's projections of the states", "program": "our DFT code", "known_error": "In our tests on 61 crystals, our DFT code and VASP agreed within 0.05 eV on a centre and 1 point on a share nine times in ten, but another choice of orbitals often changes a share by 10 to 60% of itself, and typically moves a centre by 0.1 eV, or by 0.3 for an early metal's d and 0.7 for a metal's p."}, "notes": ["Our DFT code projects the states on free atoms' orbitals, made orthogonal by Löwdin's method, and our own script averages over energy, so counts and shares are approximate.", "A shell's centre is the mean energy of the middle 80% of its filled states, over all its element's atoms, and its marks are the means around their 10% and 90% points. Its count includes its share of the bonds, so a formally empty shell has one too.", "Energies are from the Fermi level, and states are counted down to −12 eV, or −17 for Ga 4s and Ga 4p. A shell may have gaps between its marks, so its centre is a mean and needn't be a level. Weight in a distant band can pull a mark far out, and the centre too.", "Densities of states are of both spins, and are converged to about 5%, except beside narrow peaks and in dips. Those at the Fermi level are averaged over about 0.1 eV, so beside a steep edge they take in its tail.", "The rest of the states lies in shells that aren't named, such as most elements' outer s, or in no orbital, as between the atoms. Most metals' empty p shells aren't projected on, so their neighbours' counts and shares take in part of that weight."], "structure": {"cell": {"a": 2.959, "c": 14.787}, "sites": [["Rh", "1a", 0, 0, 0], ["Rh", "2g", 0, 0, 0.2043], ["Rh", "2g", 0, 0, 0.4081], ["Be", "1d", 0.5, 0.5, 0.5], ["Ga", "2h", 0.5, 0.5, 0.1034], ["Ga", "2h", 0.5, 0.5, 0.3111]], "relaxed_in": "r²SCAN", "starting_structure": "a calculated one from the Open Quantum Materials Database"}, "values": {"filled_shells": {"Rh 4d": {"electrons_per_atom": 8.4, "centre_eV": -3.08, "lower_mark_eV": -5.6, "upper_mark_eV": -1.4}, "Ga 4s": {"electrons_per_atom": 0.9, "centre_eV": -8.26, "lower_mark_eV": -10.4, "upper_mark_eV": -5.1}, "Ga 4p": {"electrons_per_atom": 2.0, "centre_eV": -4.87, "lower_mark_eV": -8.8, "upper_mark_eV": -1.8}}, "states_at_the_fermi_level_per_eV_per_atom": 0.2, "mean_states_per_eV_per_atom_in_ranges_from_the_fermi_level": {"−1.5 to 0 eV": 0.4, "−0.3 to 0 eV": 0.2, "0 to 0.3 eV": 0.2, "0 to 1.5 eV": 0.4}, "shares_at_the_fermi_level_percent": {"Rh 4d": 66, "Ga 4p": 17, "Ga 4s": 8, "the rest": 9}, "states_at_the_fermi_level_per_eV_per_atom_of_its_element": {"Rh 4d": 0.26, "Ga 4s": 0.038, "Ga 4p": 0.084}}, "ground_state": {"method": "r²SCAN", "program": "our DFT code", "energy_above_hull_meV_per_atom": 11, "magnetic_order": "none"}, "notes_on_the_results": {"notes": ["Within 1.5 eV of the Fermi level the density of states, per eV and atom and averaged over about 0.1 eV, is highest (0.95) at the lower end of that range. Within 1.5 eV of the Fermi level it is lowest (0.19) at +0.10 eV."]}, "run_times": {"this_property": ["Our DFT code, r²SCAN single point with density of states (10 atoms, 432 k-points, 2,420-point k-mesh for the density of states): 24 s on 16 vCPUs (Intel Xeon)."]}}